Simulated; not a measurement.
{"material": "amorphous SiO₂/largely crystalline HfO₂ with an oxide layer of 75% Ba and 25% W", "family": "dipole layers between amorphous silica and largely crystalline hafnia", "design": {"dopant": "W", "codopant": "Ba", "share": 75}, "added_cations_1e14_per_cm2": {"Ba": 5.44, "W": 1.81}, "method": "Learned potentials made this structure. NEP89 quenched the two films, and PET-MAD relaxed them, and then, with every mass set to 25 u, melted the middle of the stack at 5000 K, held it at 3200 K for 4.5 ps, cooled it to 1400 K in 9 ps and then to 100 K, and relaxed it. r²SCAN at 500 eV (PAW, Γ point, dipole correction) then relaxed it for up to 12 steps, towards 0.12 eV/Å. Atoms tagged 0 stayed where the potentials put them, and those tagged 2 moved as one body. The undoped stacks' and crystalline oxides' values were calculated beforehand in the DFT code, with the same PAW files. A threshold shift is the vacuum step of a blank, which is the same stack with a layer of HfO₂, less this stack's.", "check_against_measurements": "This method missed its check: for six elements, differences between mean shifts were 0.32 V off, where 0.25 was allowed and predicting no change gives 0.44. That supports a large change's direction, and not its size. The other quantities are unchecked. No measured shift was compared for Ba. No measured shift was compared for W.", "limits": "There is no silicon channel, gate metal or fixed charge, and the layer was put at the interface by hand. The potentials have no explicit long-range electrostatics. PET-MAD's energies favour large dipoles more than r²SCAN's do, so it probably exaggerates differences between layers. The slab's free faces can set its gap. The melt's height is fixed by an assumed volume for each oxide, which the added thickness mostly repeats.", "note": "This is one small glass. Its step scatters from glass to glass by 0.6 to 1.2 V, depending on the layer, so only the mean of many is a prediction. A state's shares are as the DFT code divides it among the atoms, and another division would give other shares.", "zero_of_the_shifts": "The blank only adds HfO₂ to HfO₂, which should shift nothing, yet its vacuum step lies 0.26 ± 0.05 V from that of the stack with no layer, for an unknown cause. So the zero of these shifts is unsure by about that much, and those from the blank were mostly more negative than the measured ones.", "threshold_shift_of_all_cells_V": {"mean": -1.109, "standard_error": 0.077, "cells": 126, "mean_from_the_stack_with_no_layer": -0.844}, "r2SCAN": {"vacuum_step_hafnia_less_silica_eV": 0.428, "slab_gap_eV": 3.222, "highest_filled_state_shares": {"O": 0.95, "Si": 0.0, "Hf": 0.05, "Ba": 0.0, "W": 0.0}, "lowest_empty_state_shares": {"O": 0.38, "Si": 0.01, "Hf": 0.03, "Ba": 0.02, "W": 0.56}, "threshold_shift_V": -1.921, "largest_force_left_eV_per_angstrom": 0.076, "dopants": {"Ba": {"effective_coordination_number": 5.15, "oxygen_bond_angstrom": 2.717, "share_of_its_oxygens_on_Si": 0.54, "share_of_its_oxygens_on_Hf": 0.25}, "W": {"effective_coordination_number": 4.38, "oxygen_bond_angstrom": 1.812, "share_of_its_oxygens_on_Si": 0.11, "share_of_its_oxygens_on_Hf": 0.33}}, "Si_O_Si_bridges": 44, "oxygens_on_one_Si": 8, "O_O_bonds": 0}, "HSE06_on_that_structure": {"vacuum_step_hafnia_less_silica_eV": 0.372, "slab_gap_eV": 4.342}, "structure_from_the_learned_potentials": {"cell_angstrom": [10.5, 10.5, 30.0], "elements": "O Si Si O O Si Si O O Si O O Si O O O O O Si O O O O O O O O O Si O O Si O O O Si Si O O O Si O O O Si O O Si O O Si Si Si O Si O O O O Si O O Si Si Si O Si Si O O O O Hf Hf O Hf Hf O O O Hf Hf O O O O O O O O O O Hf O O O Hf Hf Hf O O O O O O Hf O Hf O O O O O O O O O Hf Hf Hf O O O Hf O O O Hf O O Hf Hf Hf O O Hf O O Hf O O Hf O Hf Ba O O O O O O Ba Ba O O W Ba O O Ba O Ba W O", "tags": "10001011111010010011000010101010111011110000100001011100011010100010011012111211221212221212222112122111222112121122222121111112121121222211112211111111111111111111", "positions_angstrom": [[10.04, 10.423, 10.108], [2.773, 7.508, 6.151], [5.548, 6.995, 6.955], [3.584, 1.217, 7.896], [1.715, 1.822, 10.125], [3.217, 6.475, 8.661], [9.691, 5.05, 10.626], [4.451, 3.136, 14.031], [4.053, 0.641, 10.41], [3.779, 10.277, 11.782], [8.416, 2.399, 9.336], [2.497, 7.604, 7.75], [3.137, 2.285, 13.706], [8.548, 8.969, 5.993], [0.393, 4.509, 6.73], [8.581, 0.187, 12.332], [6.854, 7.806, 7.467], [10.115, 5.268, 9.092], [3.242, 1.669, 9.472], [4.912, 9.234, 12.072], [9.142, 8.653, 8.563], [6.147, 5.694, 6.193], [2.276, 0.732, 5.764], [8.913, 0.657, 7.53], [0.204, 3.882, 11.122], [10.33, 0.14, 5.386], [0.18, 1.642, 12.376], [8.212, 4.478, 7.437], [9.097, 1.65, 12.792], [4.796, 1.503, 5.614], [8.102, 4.696, 10.468], [2.027, 4.667, 6.683], [3.078, 7.025, 10.186], [8.484, 8.45, 11.195], [3.73, 3.184, 9.645], [0.05, 9.358, 8.984], [5.158, 3.91, 9.626], [2.371, 9.472, 11.443], [3.353, 0.762, 13.051], [9.453, 7.863, 13.713], [6.69, 4.342, 6.894], [7.545, 0.778, 5.27], [4.416, 7.71, 5.999], [2.776, 3.269, 6.274], [8.646, 10.02, 10.863], [5.593, 3.934, 8.036], [2.401, 5.958, 5.715], [9.656, 5.201, 7.545], [9.346, 6.672, 6.934], [8.206, 2.718, 12.009], [8.824, 0.057, 5.998], [1.147, 2.606, 11.456], [8.653, 7.307, 12.439], [0.823, 8.22, 9.857], [1.202, 10.078, 6.091], [2.55, 5.073, 8.171], [4.798, 6.534, 8.315], [9.691, 6.203, 11.731], [5.163, 5.246, 10.456], [6.364, 1.635, 6.027], [6.136, 2.848, 10.408], [6.475, 1.238, 7.609], [7.687, 3.156, 10.574], [3.366, 1.736, 6.38], [7.773, 1.135, 8.592], [0.888, 9.844, 7.681], [1.938, 7.926, 11.03], [8.456, 7.984, 7.259], [6.737, 3.186, 5.782], [2.327, 3.102, 12.468], [7.478, 0.027, 9.802], [1.851, 8.677, 5.498], [4.819, 3.483, 20.532], [4.647, 2.135, 24.304], [1.104, 6.712, 18.909], [2.923, 0.367, 19.277], [1.203, 8.158, 20.484], [2.896, 0.987, 24.729], [9.546, 2.26, 20.281], [4.717, 9.707, 19.02], [2.894, 10.053, 23.201], [6.399, 10.051, 23.2], [0.005, 1.439, 17.624], [4.646, 3.388, 22.723], [1.196, 9.598, 19.036], [6.398, 8.678, 24.67], [9.897, 8.677, 24.681], [8.157, 8.64, 22.718], [5.226, 8.727, 16.052], [2.894, 6.239, 24.73], [8.46, 4.785, 18.809], [4.646, 0.664, 22.914], [9.894, 4.798, 23.206], [8.146, 5.916, 22.91], [6.397, 0.986, 24.728], [2.92, 9.655, 21.058], [8.143, 8.507, 20.414], [4.646, 7.386, 24.301], [2.726, 5.447, 18.842], [1.138, 8.64, 22.718], [8.149, 3.39, 22.721], [9.924, 9.817, 21.073], [1.444, 1.442, 20.163], [3.064, 7.083, 20.432], [1.145, 0.667, 22.912], [2.893, 4.799, 23.208], [4.645, 5.913, 22.915], [0.914, 3.316, 20.63], [2.975, 1.589, 17.682], [6.398, 3.428, 24.676], [4.513, 4.43, 18.853], [8.148, 0.667, 22.909], [9.641, 10.447, 15.659], [9.749, 6.524, 16.526], [1.145, 3.389, 22.725], [2.892, 8.679, 24.669], [6.396, 6.238, 24.728], [8.148, 2.134, 24.303], [6.396, 4.8, 23.205], [8.149, 3.788, 20.438], [4.647, 8.638, 22.718], [1.223, 3.95, 18.758], [6.391, 4.61, 21.138], [6.23, 0.556, 19.532], [9.8, 7.348, 20.513], [6.379, 9.998, 21.121], [9.948, 4.63, 21.125], [8.148, 7.386, 24.301], [8.297, 7.842, 18.486], [9.892, 3.426, 24.679], [10.12, 0.526, 19.488], [1.66, 2.887, 16.922], [1.143, 7.387, 24.302], [2.822, 4.312, 20.884], [9.893, 6.234, 24.73], [9.896, 10.048, 23.203], [9.896, 0.983, 24.73], [1.144, 5.914, 22.914], [4.634, 8.319, 20.621], [6.673, 2.494, 19.732], [8.128, 10.372, 19.178], [9.608, 6.361, 18.466], [2.896, 3.428, 24.68], [1.145, 2.133, 24.307], [1.146, 9.452, 13.972], [2.708, 7.551, 15.194], [2.647, 4.622, 16.801], [8.801, 1.985, 14.307], [7.172, 6.756, 12.664], [7.709, 1.811, 16.859], [6.404, 7.503, 20.528], [6.02, 7.793, 10.455], [5.25, 3.477, 16.566], [1.668, 7.213, 12.412], [2.193, 2.148, 15.014], [9.307, 1.656, 16.142], [4.732, 5.456, 12.912], [4.385, 1.554, 20.123], [5.2, 5.974, 15.526], [0.555, 5.703, 14.607], [10.324, 3.243, 15.94], [7.965, 8.298, 15.909], [4.197, 7.321, 16.171], [3.821, 7.024, 17.892]]}, "structure_after_r2SCAN": {"cell_angstrom": [10.5, 10.5, 30.0], "elements": "O Si Si O O Si Si O O Si O O Si O O O O O Si O O O O O O O O O Si O O Si O O O Si Si O O O Si O O O Si O O Si O O Si Si Si O Si O O O O Si O O Si Si Si O Si Si O O O O Hf Hf O Hf Hf O O O Hf Hf O O O O O O O O O O Hf O O O Hf Hf Hf O O O O O O Hf O Hf O O O O O O O O O Hf Hf Hf O O O Hf O O O Hf O O Hf Hf Hf O O Hf O O Hf O O Hf O Hf Ba O O O O O O Ba Ba O O W Ba O O Ba O Ba W O", "tags": "10001011111010010011000010101010111011110000100001011100011010100010011012111211221212221212222112122111222112121122222121111112121121222211112211111111111111111111", "positions_angstrom": [[10.043, 10.434, 10.092], [2.773, 7.508, 6.151], [5.548, 6.995, 6.955], [3.584, 1.217, 7.896], [1.721, 1.78, 10.096], [3.217, 6.475, 8.661], [9.709, 5.03, 10.623], [4.487, 3.09, 13.925], [4.087, 0.589, 10.343], [3.842, 10.215, 11.709], [8.415, 2.406, 9.32], [2.497, 7.604, 7.75], [3.196, 2.21, 13.607], [8.548, 8.969, 5.993], [0.393, 4.509, 6.73], [8.548, 0.201, 12.307], [6.854, 7.806, 7.467], [10.115, 5.268, 9.092], [3.252, 1.646, 9.467], [4.971, 9.17, 12.002], [9.142, 8.653, 8.563], [6.147, 5.694, 6.193], [2.276, 0.732, 5.764], [8.913, 0.657, 7.53], [0.231, 3.86, 11.088], [10.33, 0.14, 5.386], [0.179, 1.625, 12.35], [8.212, 4.478, 7.437], [9.103, 1.639, 12.79], [4.796, 1.503, 5.614], [8.113, 4.699, 10.455], [2.027, 4.667, 6.683], [3.079, 7.0, 10.179], [8.554, 8.446, 11.196], [3.736, 3.16, 9.647], [0.05, 9.358, 8.984], [5.161, 3.888, 9.633], [2.418, 9.429, 11.416], [3.445, 0.708, 12.954], [9.562, 7.826, 13.695], [6.69, 4.342, 6.894], [7.545, 0.778, 5.27], [4.416, 7.71, 5.999], [2.776, 3.269, 6.274], [8.656, 10.016, 10.859], [5.593, 3.934, 8.036], [2.401, 5.958, 5.715], [9.656, 5.201, 7.545], [9.346, 6.672, 6.934], [8.247, 2.729, 11.991], [8.824, 0.057, 5.998], [1.149, 2.565, 11.424], [8.727, 7.298, 12.442], [0.829, 8.218, 9.849], [1.202, 10.078, 6.091], [2.55, 5.073, 8.171], [4.798, 6.534, 8.315], [9.739, 6.188, 11.709], [5.158, 5.224, 10.461], [6.364, 1.635, 6.027], [6.147, 2.834, 10.403], [6.475, 1.238, 7.609], [7.696, 3.158, 10.571], [3.366, 1.736, 6.38], [7.773, 1.135, 8.592], [0.888, 9.844, 7.681], [1.949, 7.902, 11.015], [8.456, 7.984, 7.259], [6.737, 3.186, 5.782], [2.355, 3.052, 12.405], [7.49, 0.018, 9.788], [1.851, 8.677, 5.498], [5.001, 3.121, 20.372], [4.817, 1.759, 24.127], [1.283, 6.411, 18.744], [3.085, 0.038, 19.086], [1.349, 7.845, 20.315], [3.066, 0.61, 24.551], [9.719, 1.901, 20.14], [4.872, 9.371, 18.832], [3.064, 9.676, 23.023], [6.57, 9.675, 23.022], [0.141, 1.165, 17.493], [4.817, 3.012, 22.545], [1.353, 9.273, 18.824], [6.569, 8.302, 24.492], [10.067, 8.301, 24.503], [8.328, 8.264, 22.54], [5.4, 8.522, 16.033], [3.065, 5.863, 24.552], [8.645, 4.393, 18.614], [4.817, 0.287, 22.736], [10.064, 4.421, 23.028], [8.316, 5.54, 22.732], [6.568, 0.61, 24.55], [3.071, 9.311, 20.862], [8.275, 8.153, 20.255], [4.816, 7.009, 24.124], [2.902, 5.148, 18.778], [1.309, 8.263, 22.54], [8.319, 3.014, 22.543], [10.116, 9.452, 20.89], [1.612, 1.099, 19.983], [3.211, 6.731, 20.32], [1.316, 0.291, 22.734], [3.063, 4.423, 23.03], [4.815, 5.537, 22.737], [1.08, 2.957, 20.482], [3.097, 1.266, 17.485], [6.568, 3.051, 24.498], [4.677, 4.094, 18.708], [8.319, 0.29, 22.731], [9.743, 10.345, 15.439], [9.931, 6.304, 16.42], [1.316, 3.012, 22.548], [3.062, 8.303, 24.491], [6.567, 5.862, 24.55], [8.319, 1.757, 24.125], [6.567, 4.424, 23.027], [8.323, 3.43, 20.27], [4.818, 8.262, 22.54], [1.395, 3.667, 18.637], [6.571, 4.253, 20.957], [6.394, 0.207, 19.331], [9.953, 7.005, 20.333], [6.553, 9.655, 20.925], [10.116, 4.283, 20.938], [8.318, 7.009, 24.123], [8.383, 7.421, 18.365], [10.062, 3.049, 24.501], [10.283, 0.18, 19.33], [1.815, 2.654, 16.821], [1.313, 7.01, 24.124], [2.999, 3.966, 20.734], [10.064, 5.858, 24.552], [10.067, 9.671, 23.025], [10.066, 0.606, 24.552], [1.314, 5.538, 22.736], [4.786, 7.981, 20.444], [6.837, 2.128, 19.595], [8.301, 9.995, 18.973], [9.769, 6.01, 18.352], [3.066, 3.052, 24.503], [1.316, 1.756, 24.13], [1.338, 9.317, 14.055], [2.987, 7.24, 15.061], [2.83, 4.359, 16.67], [8.804, 1.993, 14.296], [7.244, 6.75, 12.653], [7.831, 1.572, 16.828], [6.54, 7.153, 20.381], [6.118, 7.698, 10.459], [5.473, 3.238, 16.444], [1.713, 7.164, 12.39], [2.244, 1.977, 14.879], [9.424, 1.5, 16.076], [4.593, 5.465, 12.929], [4.549, 1.205, 19.919], [5.467, 5.773, 15.467], [0.679, 5.5, 14.546], [10.449, 3.075, 15.91], [8.134, 8.143, 15.912], [4.428, 7.074, 16.129], [4.035, 6.736, 17.839]]}, "run_times": ["melt and quench of 2 cells with the learned potential PET-MAD, 64 runs (164 atoms): 1,806 to 5,911 s each on 4 vCPUs (AMD EPYC, Intel Xeon).", "r²SCAN relaxation, 127 runs (164 atoms): 127 to 850 s each on 16 vCPUs (AMD EPYC, Intel Xeon).", "HSE06 single point, 4 runs (164 atoms): 457 to 719 s each on 16 vCPUs (AMD EPYC)."]}